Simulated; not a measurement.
{"formula": "Pb3SnBr6Cl2", "space_group": "C2/m", "property": "spin–orbit splittings at the band edges", "method": {"name": "r²SCAN with spin–orbit coupling", "program": "dft", "known_error": "In our tests on 11 semiconductors with no atom heavier than tellurium, r²SCAN's split-off energies were typically 5% under the measured ones (in Carrier and Wei, arXiv:cond-mat/0403409), while its gaps are usually too narrow, and its spin splittings have had only one test against measurement (Sakano et al., arXiv:1205.3005)."}, "notes": ["The bands, and so the gap, were made self-consistent with spin–orbit coupling, with no atom moved.", "The crystal has an inversion, which with time reversal keeps every level twofold, so no band's spins are split.", "Coordinates of k are in the reciprocal axes of the conventional cell.", "The remaining notes are on the crystal's structure and ground state.", "Without spin–orbit coupling, the gap in r²SCAN+rVV10 of a halide of Tl or Pb is typically about 10% too narrow.", "With spin–orbit coupling a gap in r²SCAN+rVV10 is usually too narrow, so it needn't be nearer the real one than the gap without."], "structure": {"cell": {"a": 14.721, "b": 8.697, "c": 6.464, "beta": 93.2}, "sites": [["Pb", "2a", 0, 0, 0], ["Pb", "4f", 0.25, 0.25, 0.5], ["Sn", "2d", 0, 0.5, 0.5], ["Br", "4i", 0.3403, 0, 0.7642], ["Br", "8j", 0.0867, 0.2545, 0.7622], ["Cl", "4i", 0.168, 0, 0.2567]], "relaxed_in": "r²SCAN+rVV10", "starting_structure": "a calculated one from the Alexandria database"}, "values": {"r²SCAN_gap_without_the_coupling_eV": 2.4, "r²SCAN_gap_with_the_coupling_eV": 1.77, "valence_top_at": "near k = (0.98, 0, 0)", "conduction_bottom_at": "Γ", "valence_spin_splitting_meV": 0, "valence_spin_splitting_coefficient_α_eV_Å": 0, "conduction_spin_splitting_meV": 0, "conduction_spin_splitting_coefficient_α_eV_Å": 0}, "ground_state": {"method": "r²SCAN+rVV10", "program": "dft", "energy_above_hull_meV_per_atom": 72, "magnetic_order": "none"}, "notes_on_the_results": {"notes": ["Without the coupling, the conduction edge at Γ has three levels within 207 meV. With it, the second pair of levels there lies 509 meV higher than the first, and the third 787 meV higher. The closest fit to one threefold level has a split-off energy of 630 meV. That doesn't count as a value, since the fit misses one of the levels by 83 meV.", "Without the coupling, the valence edge isn't a threefold level that lies clear of the other bands, so it gets no split-off energy."]}, "run_times": {"this_property": ["r²SCAN single point, 2 runs (12 atoms): 8 s (24 k-points) and 26 s (105 k-points) on 4 vCPUs (Intel Xeon).", "r²SCAN single point with band energies (12 atoms, 24 k-points, bands at 79 k-points): 11 s on 16 vCPUs (Intel Xeon).", "r²SCAN single point with band energies, 2 runs (12 atoms, 24 k-points): 13 s (bands at 30 k-points) and 13 s (bands at 15 k-points) on 4 vCPUs (Intel Xeon).", "r²SCAN+SOC single point with band energies (12 atoms, 24 k-points, with a search for the band edges over many further k-points): 14 s on 16 vCPUs (Intel Xeon).", "Together these used 11 vCPU-minutes."]}}